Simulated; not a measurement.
{"formula": "Cs2YPaSe4", "space_group": "P2/m", "property": "Bader charges", "method": {"name": "r²SCAN+rVV10, with Bader's analysis of the density", "program": "our DFT code", "known_error": "In our tests on over 100 crystals, our DFT code's and VASP's mean charges of an element differed by 0.01 e in the median, and by about 0.3 e at most, in perchlorates, where our DFT code's match a calculation with all the electrons."}, "notes": ["A Bader charge is not an oxidation state: in a salt it's usually smaller, and in an alloy it also counts how the atoms share the space.", "Our own script averages the atoms' charges, and gives any maximum of the density on a bond between two like atoms of a non-metal or metalloid to those atoms.", "Electrons between the atoms, as in an electride, count as an atom's unless the density has a maximum there.", "The values leave out spin–orbit coupling.", "The remaining notes are on the crystal's structure and ground state.", "Few compounds of Pa have been made, so a missing competing phase is likelier than usual.", "A partly filled 5f shell has several states in r²SCAN, and a calculation can end in one that is up to 0.1 eV per atom above the lowest, with another gap and another ranking of the magnetic orders.", "r²SCAN puts the filled 5f levels of protactinium too high and the empty ones too low, which can close a gap.", "r²SCAN+rVV10 can give a metal moments that are too large, or that the real one lacks, and can choose the wrong order."], "caution": "The crystal's structure or ground state is in some doubt; see the notes after the results.", "values": {"mean_charges_e": {"Cs": 0.75, "Y": 1.94, "Pa": 1.94, "Se": -1.34}, "mean_basin_volumes_Å3": {"Cs": 36.9, "Y": 15.8, "Pa": 23.1, "Se": 36.7}}, "structure": {"cell": {"a": 7.363, "b": 4.218, "c": 8.705, "beta": 106.18}, "sites": [["Cs", "1a", 0, 0, 0], ["Cs", "1e", 0.5, 0.5, 0], ["Y", "1f", 0, 0.5, 0.5], ["Pa", "1g", 0.5, 0, 0.5], ["Se", "2m", 0.2264, 0, 0.6885], ["Se", "2n", 0.2652, 0.5, 0.3086]], "relaxed_in": "r²SCAN+rVV10", "starting_structure": "a calculated one from the Alexandria database"}, "ground_state": {"method": "r²SCAN+rVV10", "program": "our DFT code", "energy_above_hull_meV_per_atom": 16, "magnetic_order": "antiferromagnetic"}, "notes_on_the_results": {"notes": ["The remaining notes are on the crystal's structure and ground state.", "The ground state's moments on protactinium are the spins alone, without the orbital moments that spin–orbit coupling brings. The real moments on protactinium, and their order, may be quite different, or they may vanish."]}, "run_times": {"this_property": ["Our DFT code, r²SCAN+rVV10 single point with Bader charges (16 atoms, 192 k-points, spin-polarised): 3.9 min on 16 vCPUs (Intel Xeon)."]}}